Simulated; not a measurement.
{"formula": "Ti5TaC3", "space_group": "C2/m", "property": "electric field gradients and quadrupole couplings", "method": {"name": "r²SCAN", "program": "dft", "known_error": "In our tests on 74 crystals, 83 quadrupole couplings of various elements lay typically 10% from the measured ones, and within 25% four times in five, though small ones can be far off."}, "notes": ["The gradients are for atoms at rest. Vzz is the tensor's principal value of largest size. A coupling is the size of eQVzz/h, for the isotope's tabulated quadrupole moment Q (Stone, IAEA, INDC(NDS)-0833, 2021). A site's number counts its element's sites in the structure's order.", "Spin–orbit coupling is left out, which can move the gradients at and beside Ta. In our tests it moved some heavy elements' by next to nothing, and Bi's in Bi₂Se₃ by over half."], "caution": "Some of these results are doubtful; see the notes after them.", "structure": {"cell": {"a": 9.509, "b": 7.107, "c": 7.805, "beta": 115.04}, "sites": [["Ti", "4g", 0, 0.2995, 0], ["Ti", "4i", 0.2333, 0, 0.0289], ["Ti", "4i", 0.432, 0, 0.6343], ["Ti", "8j", 0.1689, 0.2018, 0.6692], ["Ta", "4i", 0.0989, 0, 0.3006], ["C", "2a", 0, 0, 0], ["C", "2c", 0, 0, 0.5], ["C", "4i", 0.3343, 0, 0.8348], ["C", "4i", 0.3361, 0, 0.332]], "relaxed_in": "r²SCAN", "starting_structure": "a calculated one from the Alexandria database"}, "values": {"sites": {"Ti1": {"Vzz_1e21_V_per_m2": 7.9, "asymmetry": 0.69, "Vzz_axis": "at 87° to its shortest bond (to C)", "isotope": "49Ti", "quadrupole_coupling_size_MHz": 47.2, "highest_NQR_line_MHz": 9.59}, "Ti2": {"Vzz_1e21_V_per_m2": 7.86, "asymmetry": 0.8, "Vzz_axis": "along b", "isotope": "49Ti", "quadrupole_coupling_size_MHz": 46.9, "highest_NQR_line_MHz": 9.37}, "Ti3": {"Vzz_1e21_V_per_m2": 8.23, "asymmetry": 0.73, "Vzz_axis": "along b", "isotope": "49Ti", "quadrupole_coupling_size_MHz": 49.2, "highest_NQR_line_MHz": 9.94}, "Ti4": {"Vzz_1e21_V_per_m2": 6.75, "asymmetry": 0.9, "Vzz_axis": "at 88° to its shortest bond (to C)", "isotope": "49Ti", "quadrupole_coupling_size_MHz": 40.3, "highest_NQR_line_MHz": 7.89}, "Ta": {"Vzz_1e21_V_per_m2": 40.6, "asymmetry": 0.87, "isotope": "181Ta", "quadrupole_coupling_size_MHz": 3111, "highest_NQR_line_MHz": 613}, "C1": {"Vzz_1e21_V_per_m2": -0.76, "asymmetry": 0.22}, "C2": {"Vzz_1e21_V_per_m2": 0.94, "asymmetry": 0.97}, "C3": {"Vzz_1e21_V_per_m2": 0.38, "asymmetry": 0.57}, "C4": {"Vzz_1e21_V_per_m2": 0.53, "asymmetry": 0.57}}}, "ground_state": {"method": "r²SCAN", "program": "dft", "energy_above_hull_meV_per_atom": 28, "magnetic_order": "none"}, "notes_on_the_results": {"notes": ["At Ta, C1, C2, C3 and C4, a coarser mesh of k-points may change the gradient by up to a quarter, or by 0.04 × 10²¹ V/m² where it is small.", "Where the asymmetry is near 1, Vzz's sign and axis say little."]}, "run_times": {"this_property": ["r²SCAN single point with electric field gradients, 2 runs (18 atoms): 17 s (378 k-points) and 25 s (847 k-points) on 16 vCPUs (AMD EPYC)."]}}